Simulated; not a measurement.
{"series": "A free film of a compound in the phase antipolar orthorhombic (Pbca) with (100) faces, 6 layers of cations thick, at its crystal's own lattice, with 2 × (HCl taken up) on each face of the cell", "what_changes": "the compound", "about": "These values are gathered from the members' own records, and the series may have further members that aren't given here. A pair of members is compared in the methods that have both. The methods disagree on it if two put it in opposite orders, each by more than any stated margin, and it's otherwise too close to tell if one is within that margin. Signs are counted likewise. A percentage is null where the mean size is within the margin. Agreement between methods doesn't show that they're right.", "quantities": [{"quantity": "the mean surface energy of its two faces, against free HCl at 0 K, in J/m²", "methods_and_checks": ["Single points, in VASP unless another code is named, on r²SCAN+rVV10 structures that the learned potential PET-MAD searched, at 0 K with static nuclei. One-shot HSE06 is HSE06's energy and levels on r²SCAN+rVV10's orbitals, without self-consistency. It hasn't been checked against measurements. A search with twice the effort, from another seed, found a lower form, by over 0.02 J/m², in 3 of 34 films with an ending or moved ions that keep their phase. The largest gain was 0.09 J/m², or 8% of their mean surface energy. The records give the forms so found, but a film with no such start may have missed as much."], "members": [{"member": "HfO2", "note": "The bare film that its change counts from is only metastable, 0.37 J/m² over one that has left the phase, in r²SCAN+rVV10.", "r²SCAN+rVV10": -0.193, "r²SCAN": -0.172, "PBEsol": -0.223, "LDA": -0.502, "one-shot HSE06": -0.099, "HSE06": -0.105}, {"member": "ZrO2", "note": "The bare film that its change counts from is only metastable, 0.33 J/m² over one that has left the phase, in r²SCAN+rVV10.", "r²SCAN+rVV10": -0.285, "r²SCAN": -0.261, "PBEsol": -0.286, "LDA": -0.548, "one-shot HSE06": -0.172, "HSE06": -0.177}, {"member": "Hf0.5Zr0.5O2", "note": "The bare film that its change counts from is only metastable, 0.36 J/m² over one that has left the phase, in r²SCAN+rVV10.", "r²SCAN+rVV10": -0.243, "r²SCAN": -0.22, "PBEsol": -0.257, "LDA": -0.525, "one-shot HSE06": -0.138, "HSE06": -0.144}], "agreement": {"margin": 0.02, "all methods": {"on_each_member's_sign": {"agree": 3, "disagree": 0}, "on_each_pair's_order": {"agree": 3, "disagree": 0}}, "r²SCAN against r²SCAN+rVV10": {"on_each_member's_sign": {"agree": 3, "disagree": 0}, "on_each_pair's_order": {"agree": 3, "disagree": 0}, "mean_difference": 0.0227, "mean_absolute_difference_as_percent_of_the_mean_size": 9.4, "mean_absolute_difference_in_changes_between_members_as_percent_of_their_mean_size": 3.3}, "PBEsol against r²SCAN+rVV10": {"on_each_member's_sign": {"agree": 3, "disagree": 0}, "on_each_pair's_order": {"agree": 3, "disagree": 0}, "mean_difference": -0.015, "mean_absolute_difference_as_percent_of_the_mean_size": 6.2, "mean_absolute_difference_in_changes_between_members_as_percent_of_their_mean_size": 31.5}, "LDA against r²SCAN+rVV10": {"on_each_member's_sign": {"agree": 3, "disagree": 0}, "on_each_pair's_order": {"agree": 3, "disagree": 0}, "mean_difference": -0.285, "mean_absolute_difference_as_percent_of_the_mean_size": 118.4, "mean_absolute_difference_in_changes_between_members_as_percent_of_their_mean_size": 50.0}, "one-shot HSE06 against r²SCAN+rVV10": {"on_each_member's_sign": {"agree": 3, "disagree": 0}, "on_each_pair's_order": {"agree": 3, "disagree": 0}, "mean_difference": 0.104, "mean_absolute_difference_as_percent_of_the_mean_size": 43.3, "mean_absolute_difference_in_changes_between_members_as_percent_of_their_mean_size": 20.7}, "HSE06 against r²SCAN+rVV10": {"on_each_member's_sign": {"agree": 3, "disagree": 0}, "on_each_pair's_order": {"agree": 3, "disagree": 0}, "mean_difference": 0.0983, "mean_absolute_difference_as_percent_of_the_mean_size": 40.9, "mean_absolute_difference_in_changes_between_members_as_percent_of_their_mean_size": 21.7}}}, {"quantity": "the film's energy over the compound's usual crystal, against free HCl at 0 K, in meV per cation", "methods_and_checks": ["Single points, in VASP unless another code is named, on r²SCAN+rVV10 structures that the learned potential PET-MAD searched, at 0 K with static nuclei. One-shot HSE06 is HSE06's energy and levels on r²SCAN+rVV10's orbitals, without self-consistency. It hasn't been checked against measurements. A search with twice the effort, from another seed, found a lower form, by over 0.02 J/m², in 3 of 34 films with an ending or moved ions that keep their phase. The largest gain was 0.09 J/m², or 8% of their mean surface energy. The records give the forms so found, but a film with no such start may have missed as much."], "members": [{"member": "HfO2", "note": "The bare film that its change counts from is only metastable, 0.37 J/m² over one that has left the phase, in r²SCAN+rVV10.", "r²SCAN+rVV10": -28.9, "r²SCAN": -2.9, "PBEsol": -18.8, "LDA": -108.3, "one-shot HSE06": 29.9, "HSE06": 29.1}, {"member": "ZrO2", "note": "The bare film that its change counts from is only metastable, 0.33 J/m² over one that has left the phase, in r²SCAN+rVV10.", "r²SCAN+rVV10": -58.4, "r²SCAN": -32.8, "PBEsol": -38.7, "LDA": -126.2, "one-shot HSE06": 6.6, "HSE06": 5.9}, {"member": "Hf0.5Zr0.5O2", "note": "The bare film that its change counts from is only metastable, 0.36 J/m² over one that has left the phase, in r²SCAN+rVV10.", "r²SCAN+rVV10": -45.4, "r²SCAN": -19.8, "PBEsol": -29.9, "LDA": -118.0, "one-shot HSE06": 16.6, "HSE06": 15.7}], "agreement": {"margin": 3.0, "all methods": {"on_each_member's_sign": {"agree": 0, "disagree": 3}, "on_each_pair's_order": {"agree": 3, "disagree": 0}}, "r²SCAN against r²SCAN+rVV10": {"on_each_member's_sign": {"agree": 2, "disagree": 0, "too_close_to_tell": 1}, "on_each_pair's_order": {"agree": 3, "disagree": 0}, "mean_difference": 25.7, "mean_absolute_difference_as_percent_of_the_mean_size": 58.2, "mean_absolute_difference_in_changes_between_members_as_percent_of_their_mean_size": 1.4}, "PBEsol against r²SCAN+rVV10": {"on_each_member's_sign": {"agree": 3, "disagree": 0}, "on_each_pair's_order": {"agree": 3, "disagree": 0}, "mean_difference": 15.1, "mean_absolute_difference_as_percent_of_the_mean_size": 34.1, "mean_absolute_difference_in_changes_between_members_as_percent_of_their_mean_size": 32.5}, "LDA against r²SCAN+rVV10": {"on_each_member's_sign": {"agree": 3, "disagree": 0}, "on_each_pair's_order": {"agree": 3, "disagree": 0}, "mean_difference": -73.3, "mean_absolute_difference_as_percent_of_the_mean_size": 165.6, "mean_absolute_difference_in_changes_between_members_as_percent_of_their_mean_size": 39.3}, "one-shot HSE06 against r²SCAN+rVV10": {"on_each_member's_sign": {"agree": 0, "disagree": 3}, "on_each_pair's_order": {"agree": 3, "disagree": 0}, "mean_difference": 61.9, "mean_absolute_difference_as_percent_of_the_mean_size": 140.0, "mean_absolute_difference_in_changes_between_members_as_percent_of_their_mean_size": 21.0}, "HSE06 against r²SCAN+rVV10": {"on_each_member's_sign": {"agree": 0, "disagree": 3}, "on_each_pair's_order": {"agree": 3, "disagree": 0}, "mean_difference": 61.1, "mean_absolute_difference_as_percent_of_the_mean_size": 138.2, "mean_absolute_difference_in_changes_between_members_as_percent_of_their_mean_size": 21.4}}}, {"quantity": "the film's gap, in eV", "methods_and_checks": ["Single points, in VASP unless another code is named, on r²SCAN+rVV10 structures that the learned potential PET-MAD searched, at 0 K with static nuclei. One-shot HSE06 is HSE06's energy and levels on r²SCAN+rVV10's orbitals, without self-consistency. The crystals' ionisation energies in HSE06, one-shot or self-consistent, against 9 from photoemission on oxides and GaN: 7% off on average (our mark is 10%), and 3 are too large in size; the changes between them are 71% off (mark 50%), and 24 of 27 go the right way. This missed our marks. A search with twice the effort, from another seed, found a lower form, by over 0.02 J/m², in 3 of 34 films with an ending or moved ions that keep their phase. The largest gain was 0.09 J/m², or 8% of their mean surface energy. The records give the forms so found, but a film with no such start may have missed as much. With hydrogen on the faces, the levels depend on which of several nearly tied arrangements is lowest. In 33 of our first 94 watered films with several forms, those within 0.1 eV of each other differed by over 0.5 eV in the vacuum's step, and by up to 1.9 eV, or 30% of an ionisation energy. One-shot gaps are wider than self-consistent ones by 10% in TiO2, 32% in CeO2, and within 5% of them in our other compounds that had both."], "members": [{"member": "HfO2", "note": "The bare film that its change counts from is only metastable, 0.37 J/m² over one that has left the phase, in r²SCAN+rVV10.", "r²SCAN+rVV10": 4.16, "one-shot HSE06": 5.29, "HSE06": 5.12}, {"member": "ZrO2", "note": "The bare film that its change counts from is only metastable, 0.33 J/m² over one that has left the phase, in r²SCAN+rVV10.", "r²SCAN+rVV10": 3.67, "one-shot HSE06": 4.76, "HSE06": 4.6}, {"member": "Hf0.5Zr0.5O2", "note": "The bare film that its change counts from is only metastable, 0.36 J/m² over one that has left the phase, in r²SCAN+rVV10.", "r²SCAN+rVV10": 3.77, "one-shot HSE06": 4.86, "HSE06": 4.7}], "agreement": {"margin": 0.05, "all methods": {"on_each_member's_sign": {"agree": 3, "disagree": 0}, "on_each_pair's_order": {"agree": 3, "disagree": 0}}, "one-shot HSE06 against r²SCAN+rVV10": {"on_each_member's_sign": {"agree": 3, "disagree": 0}, "on_each_pair's_order": {"agree": 3, "disagree": 0}, "mean_difference": 1.1, "mean_absolute_difference_as_percent_of_the_mean_size": 28.5, "mean_absolute_difference_in_changes_between_members_as_percent_of_their_mean_size": 8.2}, "HSE06 against r²SCAN+rVV10": {"on_each_member's_sign": {"agree": 3, "disagree": 0}, "on_each_pair's_order": {"agree": 3, "disagree": 0}, "mean_difference": 0.94, "mean_absolute_difference_as_percent_of_the_mean_size": 24.3, "mean_absolute_difference_in_changes_between_members_as_percent_of_their_mean_size": 6.1}}}, {"quantity": "the crystal's ionisation energy through the film's faces, as their mean, in eV", "methods_and_checks": ["Single points, in VASP unless another code is named, on r²SCAN+rVV10 structures that the learned potential PET-MAD searched, at 0 K with static nuclei. One-shot HSE06 is HSE06's energy and levels on r²SCAN+rVV10's orbitals, without self-consistency. The crystals' ionisation energies in HSE06, one-shot or self-consistent, against 9 from photoemission on oxides and GaN: 7% off on average (our mark is 10%), and 3 are too large in size; the changes between them are 71% off (mark 50%), and 24 of 27 go the right way. This missed our marks. A search with twice the effort, from another seed, found a lower form, by over 0.02 J/m², in 3 of 34 films with an ending or moved ions that keep their phase. The largest gain was 0.09 J/m², or 8% of their mean surface energy. The records give the forms so found, but a film with no such start may have missed as much. With hydrogen on the faces, the levels depend on which of several nearly tied arrangements is lowest. In 33 of our first 94 watered films with several forms, those within 0.1 eV of each other differed by over 0.5 eV in the vacuum's step, and by up to 1.9 eV, or 30% of an ionisation energy. One-shot gaps are wider than self-consistent ones by 10% in TiO2, 32% in CeO2, and within 5% of them in our other compounds that had both."], "members": [{"member": "HfO2", "note": "The bare film that its change counts from is only metastable, 0.37 J/m² over one that has left the phase, in r²SCAN+rVV10.", "r²SCAN+rVV10": 8.88, "one-shot HSE06": 9.64, "HSE06": 9.67}, {"member": "ZrO2", "note": "The bare film that its change counts from is only metastable, 0.33 J/m² over one that has left the phase, in r²SCAN+rVV10.", "r²SCAN+rVV10": 8.86, "one-shot HSE06": 9.61, "HSE06": 9.65}, {"member": "Hf0.5Zr0.5O2", "note": "The bare film that its change counts from is only metastable, 0.36 J/m² over one that has left the phase, in r²SCAN+rVV10.", "r²SCAN+rVV10": 8.86, "one-shot HSE06": 9.61, "HSE06": 9.65}], "agreement": {"margin": 0.05, "all methods": {"on_each_member's_sign": {"agree": 3, "disagree": 0}, "on_each_pair's_order": {"agree": 0, "disagree": 0, "too_close_to_tell": 3}}, "one-shot HSE06 against r²SCAN+rVV10": {"on_each_member's_sign": {"agree": 3, "disagree": 0}, "on_each_pair's_order": {"agree": 0, "disagree": 0, "too_close_to_tell": 3}, "mean_difference": 0.753, "mean_absolute_difference_as_percent_of_the_mean_size": 8.5, "mean_absolute_difference_in_changes_between_members_as_percent_of_their_mean_size": null}, "HSE06 against r²SCAN+rVV10": {"on_each_member's_sign": {"agree": 3, "disagree": 0}, "on_each_pair's_order": {"agree": 0, "disagree": 0, "too_close_to_tell": 3}, "mean_difference": 0.79, "mean_absolute_difference_as_percent_of_the_mean_size": 8.9, "mean_absolute_difference_in_changes_between_members_as_percent_of_their_mean_size": null}}}, {"quantity": "the energy of the change from the bare film, against free HCl at 0 K, in eV for each (HCl taken up)", "methods_and_checks": ["Single points, in VASP unless another code is named, on r²SCAN+rVV10 structures that the learned potential PET-MAD searched, at 0 K with static nuclei. One-shot HSE06 is HSE06's energy and levels on r²SCAN+rVV10's orbitals, without self-consistency. It hasn't been checked against measurements. A search with twice the effort, from another seed, found a lower form, by over 0.02 J/m², in 3 of 34 films with an ending or moved ions that keep their phase. The largest gain was 0.09 J/m², or 8% of their mean surface energy. The records give the forms so found, but a film with no such start may have missed as much."], "members": [{"member": "HfO2", "note": "The bare film that its change counts from is only metastable, 0.37 J/m² over one that has left the phase, in r²SCAN+rVV10.", "r²SCAN+rVV10": -2.104, "r²SCAN": -1.874, "PBEsol": -1.782, "LDA": -2.191, "one-shot HSE06": -1.688, "HSE06": -1.687}, {"member": "ZrO2", "note": "The bare film that its change counts from is only metastable, 0.33 J/m² over one that has left the phase, in r²SCAN+rVV10.", "r²SCAN+rVV10": -2.007, "r²SCAN": -1.786, "PBEsol": -1.68, "LDA": -2.086, "one-shot HSE06": -1.609, "HSE06": -1.611}, {"member": "Hf0.5Zr0.5O2", "note": "The bare film that its change counts from is only metastable, 0.36 J/m² over one that has left the phase, in r²SCAN+rVV10.", "r²SCAN+rVV10": -2.05, "r²SCAN": -1.825, "PBEsol": -1.727, "LDA": -2.133, "one-shot HSE06": -1.644, "HSE06": -1.645}], "agreement": {"margin": 0.03, "all methods": {"on_each_member's_sign": {"agree": 3, "disagree": 0}, "on_each_pair's_order": {"agree": 3, "disagree": 0}}, "r²SCAN against r²SCAN+rVV10": {"on_each_member's_sign": {"agree": 3, "disagree": 0}, "on_each_pair's_order": {"agree": 3, "disagree": 0}, "mean_difference": 0.225, "mean_absolute_difference_as_percent_of_the_mean_size": 11.0, "mean_absolute_difference_in_changes_between_members_as_percent_of_their_mean_size": 9.3}, "PBEsol against r²SCAN+rVV10": {"on_each_member's_sign": {"agree": 3, "disagree": 0}, "on_each_pair's_order": {"agree": 3, "disagree": 0}, "mean_difference": 0.324, "mean_absolute_difference_as_percent_of_the_mean_size": 15.8, "mean_absolute_difference_in_changes_between_members_as_percent_of_their_mean_size": 5.2}, "LDA against r²SCAN+rVV10": {"on_each_member's_sign": {"agree": 3, "disagree": 0}, "on_each_pair's_order": {"agree": 3, "disagree": 0}, "mean_difference": -0.083, "mean_absolute_difference_as_percent_of_the_mean_size": 4.0, "mean_absolute_difference_in_changes_between_members_as_percent_of_their_mean_size": 8.2}, "one-shot HSE06 against r²SCAN+rVV10": {"on_each_member's_sign": {"agree": 3, "disagree": 0}, "on_each_pair's_order": {"agree": 3, "disagree": 0}, "mean_difference": 0.407, "mean_absolute_difference_as_percent_of_the_mean_size": 19.8, "mean_absolute_difference_in_changes_between_members_as_percent_of_their_mean_size": 18.6}, "HSE06 against r²SCAN+rVV10": {"on_each_member's_sign": {"agree": 3, "disagree": 0}, "on_each_pair's_order": {"agree": 3, "disagree": 0}, "mean_difference": 0.406, "mean_absolute_difference_as_percent_of_the_mean_size": 19.8, "mean_absolute_difference_in_changes_between_members_as_percent_of_their_mean_size": 21.6}}}, {"quantity": "the mean surface stress, in N/m", "methods_and_checks": ["Single points, in VASP unless another code is named, on r²SCAN+rVV10 structures that the learned potential PET-MAD searched, at 0 K with static nuclei. One-shot HSE06 is HSE06's energy and levels on r²SCAN+rVV10's orbitals, without self-consistency. It hasn't been checked against measurements. A search with twice the effort, from another seed, found a lower form, by over 0.02 J/m², in 3 of 34 films with an ending or moved ions that keep their phase. The largest gain was 0.09 J/m², or 8% of their mean surface energy. The records give the forms so found, but a film with no such start may have missed as much."], "members": [{"member": "HfO2", "note": "The bare film that its change counts from is only metastable, 0.37 J/m² over one that has left the phase, in r²SCAN+rVV10.", "r²SCAN+rVV10": -2.48}, {"member": "ZrO2", "note": "The bare film that its change counts from is only metastable, 0.33 J/m² over one that has left the phase, in r²SCAN+rVV10.", "r²SCAN+rVV10": -1.98}, {"member": "Hf0.5Zr0.5O2", "note": "The bare film that its change counts from is only metastable, 0.36 J/m² over one that has left the phase, in r²SCAN+rVV10.", "r²SCAN+rVV10": -2.14}]}]}